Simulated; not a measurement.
{"formula": "Ti2CoB2", "space_group": "P4/mbm", "property": "electric field gradients and quadrupole couplings", "method": {"name": "r²SCAN", "program": "dft", "known_error": "In our tests on 74 crystals, none a known magnet or with a U, 83 quadrupole couplings lay typically 10% from the measured ones, but small ones can be far off, and in four salts with nearly degenerate d orbitals Fe's Mössbauer splittings were mostly 1.6 to 3 times too large."}, "notes": ["The gradients are for atoms at rest. Vzz is the tensor's principal value of largest size. A coupling is the size of eQVzz/h, for the isotope's tabulated quadrupole moment Q (Stone, IAEA, INDC(NDS)-0833, 2021).", "The gradients are those of the magnetic state, whose order, uneven filling of the orbitals or slight distortion can give a site a gradient or an asymmetry that the structure's symmetry forbids. Where it makes a site's atoms differ, the largest is given. An NQR line leaves out the hyperfine field of that order, which would split it.", "The remaining notes are on the crystal's structure and ground state.", "r²SCAN puts the magnetic metals Cr, Fe and Co too low in energy beside many of their compounds, so one that has been made can seem unstable, most of all where that element is among its competing phases.", "r²SCAN can give a metal moments that are too large, or that the real one lacks, and can choose the wrong order."], "caution": "Some of these results are doubtful; see the notes after them.", "structure": {"cell": {"a": 5.728, "c": 3.169}, "sites": [["Ti", "4g", 0.18, 0.68, 0], ["Co", "2b", 0, 0, 0.5], ["B", "4h", 0.3915, 0.8915, 0.5]], "relaxed_in": "r²SCAN", "starting_structure": "a calculated one from the Alexandria database"}, "values": {"sites": {"Ti": {"Vzz_1e21_V_per_m2": -2.96, "asymmetry": 0.73, "isotope": "49Ti", "quadrupole_coupling_size_MHz": 17.7, "highest_NQR_line_MHz": 3.57}, "Co": {"Vzz_1e21_V_per_m2": 3.61, "asymmetry": 0.0, "isotope": "59Co", "quadrupole_coupling_size_MHz": 36.7, "highest_NQR_line_MHz": 7.86}, "B": {"Vzz_1e21_V_per_m2": 0.26, "asymmetry": 0.69, "Vzz_axis": "at right angles to c", "isotope": "11B", "quadrupole_coupling_size_MHz": 0.259, "highest_NQR_line_MHz": 0.14}}}, "ground_state": {"method": "r²SCAN", "program": "dft", "energy_above_hull_meV_per_atom": 45, "magnetic_order": "ferromagnetic"}, "notes_on_the_results": {"notes": ["By Löwdin's projections, B's p orbital along the axis of Vzz holds 0.98 electrons, and the two across it 0.94 each on average. These counts move charge from anions to cations, so they compare only between sites with like neighbours, and to about 0.03 electron. In our tests an imbalance of under 0.2 electron followed the gradient poorly.", "At Ti and Co, a coarser mesh of k-points may change the gradient by up to a quarter, or by 0.04 × 10²¹ V/m² where it is small."]}, "run_times": {"this_property": ["r²SCAN single point with electric field gradients, 2 runs (10 atoms, spin-polarised): 63 s (1,782 k-points) and 1.8 min (3,744 k-points) on 16 vCPUs (Intel Xeon).", "r²SCAN single point (10 atoms, 864 k-points, spin-polarised): 88 s on 4 vCPUs (Intel Xeon).", "Together these used 51 vCPU-minutes."]}}